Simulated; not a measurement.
{"formula": "BiScO3", "space_group": "R3c", "property": "point defect", "of": {"defect": "F on O's site"}, "method": {"name": "HSE06 supercell at one k-point, with the atoms held where r²SCAN left them after a search in PBEsol, and corrected for its size", "program": "VASP 6.6.1, with our DFT code for the band gap and the permittivities, and pydefect 0.10.1 for the correction"}, "notes": ["Charges from +1 to −1 were calculated, in a supercell of 60 atoms whose images lie 10.0 Å apart. There, at one mean-value k-point, away from Γ, VASP relaxed twelve defect structures with PBEsol, and then, with r²SCAN, the best at each charge that the defect held. A relaxation stops, often at its first step in the second functional, once it is predicted to gain under 4 meV more in the first or 8 meV in the second, and that gain is counted. One that runs out of steps may have up to 50 meV left. The size correction (after Kumagai and Oba) uses a static permittivity of 26 to 40 by axis.", "Only the nearest neighbours are listed, so longer bonds may be left out.", "In such a compound of Bi, HSE06's gap may be too wide as well as too narrow, and the levels' depths err with it.", "The remaining notes are on the crystal's structure and ground state.", "With spin–orbit coupling a gap in r²SCAN is usually too narrow, so it needn't be nearer the real one than the gap without."], "caution": "Some of these results are doubtful; see the notes after them.", "values": {"host_band_gap_eV": 4.29, "stable_charges": null, "transition_levels": [{"charges": "+1/-1", "above_valence_band_eV": null, "below_conduction_band_eV": null}]}, "structure": {"cell": {"a": 5.756, "c": 14.423}, "sites": [["Bi", "6a", 0, 0, 0], ["Sc", "6a", 0, 0, 0.2148], ["O", "18b", 0.1013, 0.359, 0.2772]], "relaxed_in": "r²SCAN", "starting_structure": "a calculated one from the Materials Project"}, "ground_state": {"method": "r²SCAN", "program": "our DFT code", "energy_above_hull_meV_per_atom": 27, "magnetic_order": "none"}, "notes_on_the_results": {"notes": ["VASP then ran HSE06 on four of the defect's structures and on the perfect cell, with the atoms held. Those are the states that were stable in r²SCAN or might become so, and the hybrid hasn't tested any other charge. The valence-band top is the perfect cell's highest level, moved by r²SCAN's step from its k-point to the true top, and the gap of 4.3 eV is HSE06's by our DFT code. These values leave out spin–orbit coupling, which narrows the ground state's gap by 0.46 eV.", "As the Fermi level rises through the gap, the defect's charge seems to go from +1 to −1. (+1/−1) isn't settled: at a charge of 0, the study in r²SCAN, with self-interaction taken out, traps its electron, and the hybrid binds it less than that study does, and by under 0.6 eV if at all, on a structure from that study. Whatever that state's energy, the charges +1 and −1 cross 3.60 eV above the valence-band top and 0.69 eV below the conduction-band bottom, so the donor level is at least that deep. The charge of −1 may not be stable at all, since the state at a charge of 0 may lie lower.", "Counting from the valence-band top, the study from r²SCAN's energies, in the same gap, has (+1/0) at 3.44 eV; (0/−1) at 3.59 eV. That study's energy at a charge of 0 isn't plain r²SCAN's, whose self-interaction tends to spread a carrier. The trapped electron's energy is taken from its orbital, as calculated in the same structure without that carrier.", "At a charge of +1, it has 2 Sc at 2.11 to 2.26 Å, where O had 2 Sc at 2.05 to 2.19 Å and 1 Bi at 2.26 Å (of which 1 Bi is now 2.63 Å away). At a charge of −1, it has 2 Sc at 2.10 to 2.39 Å, where O had 2 Sc at 2.05 to 2.19 Å and 1 Bi at 2.26 Å (of which 1 Bi is now 3.21 Å away), and lies 1.1 Å off the site.", "With self-interaction taken out, the study in r²SCAN traps an electron 0.85 eV from the conduction-band bottom, at a charge of 0. Methods can differ by half an eV or more on such a carrier, even on one structure.", "These further numbers aren't settled. A state at a charge of 0 isn't counted, since a carrier is bound less than in r²SCAN with its self-interaction taken out. If it is counted, then by HSE06's own states, at +1, 0 and −1, the metastable (+1/0) lies 0.44 eV below the conduction-band bottom.", "Another form of this crystal is 2 meV per atom lower, so this one may be unstable to a distortion that this supercell can't hold.", "The remaining notes are on the crystal's structure and ground state.", "Without spin–orbit coupling, a wide gap in r²SCAN of an oxide of Bi is typically within about 10% of the measured edge of absorption."], "on_the_method": {"known_error": "Twenty donors' levels were 0.13 eV from measured ones on average, but the eight deeper than 0.1 eV were 0.3 off and the worst 1.2."}}, "run_times": {"this_property": ["Our DFT code, r²SCAN single point (10 atoms, 4×4×4 k-mesh): 10 s on 4 vCPUs (Intel Xeon).", "Our DFT code, HSE06 single point with band energies (10 atoms, 50 k-points, bands at 4 k-points): 23 s on 16 vCPUs (AMD EPYC).", "Our DFT code, r²SCAN single point with band energies (10 atoms, 5×5×5 k-mesh, bands at 4 k-points): 6 s on 4 vCPUs (AMD EPYC 9R45).", "Our DFT code, r²SCAN DFPT Γ-point phonons, permittivity and Born charges with their ground state (10 atoms, 4×4×4 k-mesh, further k-points of its own for the field's response): 18 s on 16 vCPUs (AMD EPYC).", "pydefect, finite-size charge corrections, 20 runs: 2 to 3 s each on 4 vCPUs, summing to 43 s.", "Its runs, timed or not, include those on the perfect crystal, and the semilocal search for the defect's structures."]}}